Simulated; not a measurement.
{"formula": "Fe13Ir3", "space_group": "Amm2", "property": "electric field gradients and quadrupole couplings", "method": {"name": "r²SCAN", "program": "dft", "known_error": "These runs use the DFT code's usual PAW data, as the ground state did."}, "notes": ["The gradients are for atoms at rest. Vzz is the tensor's principal value of largest size. A coupling is the size of eQVzz/h, for the isotope's tabulated quadrupole moment Q (Stone, IAEA, INDC(NDS)-0833, 2021). A site's number counts its element's sites in the structure's order.", "Spin–orbit coupling is left out, which can move the gradients at and beside Ir. In our tests it moved some heavy elements' by next to nothing, and Bi's in Bi₂Se₃ by over half.", "The gradients are those of the magnetic state, whose order, uneven filling of the orbitals or slight distortion can give a site a gradient or an asymmetry that the structure's symmetry forbids. Where it makes a site's atoms differ, the largest is given. An NQR line leaves out the hyperfine field of that order, which would split it.", "The remaining notes are on the crystal's structure and ground state.", "r²SCAN puts the magnetic metals Cr, Fe and Co too low in energy beside many of their compounds, so one that has been made can seem unstable, most of all where that element is among its competing phases.", "The magnetic orders were compared without spin–orbit coupling, which is strong on Ir, and can change which is lowest.", "r²SCAN can give a metal moments that are too large, or that the real one lacks, and can choose the wrong order."], "caution": "Some of these results are doubtful; see the notes after them.", "structure": {"cell": {"a": 5.813, "b": 8.253, "c": 8.285}, "sites": [["Fe", "2a", 0, 0, -0.0006], ["Fe", "2a", 0, 0, 0.4904], ["Fe", "2b", 0.5, 0, 0], ["Fe", "4c", 0.2469, 0, 0.2401], ["Fe", "4d", 0, 0.2435, 0.2443], ["Fe", "4e", 0.5, 0.2459, 0.2429], ["Fe", "8f", 0.2473, 0.2479, 0.9938], ["Ir", "2b", 0.5, 0, 0.4835], ["Ir", "4c", 0.2469, 0, 0.748]], "relaxed_in": "r²SCAN", "starting_structure": "a calculated one from the Alexandria database"}, "values": {"sites": {"Fe1": {"Vzz_1e21_V_per_m2": 0.19, "asymmetry": 0.51}, "Fe2": {"Vzz_1e21_V_per_m2": -1.78, "asymmetry": 0.35}, "Fe3": {"Vzz_1e21_V_per_m2": 0.3, "asymmetry": 0.38}, "Fe4": {"Vzz_1e21_V_per_m2": 0.36, "asymmetry": 0.91}, "Fe5": {"Vzz_1e21_V_per_m2": 0.49, "asymmetry": 0.14}, "Fe6": {"Vzz_1e21_V_per_m2": 1.02, "asymmetry": 0.25}, "Fe7": {"Vzz_1e21_V_per_m2": 0.8, "asymmetry": 0.77}, "Ir1": {"Vzz_1e21_V_per_m2": 1.82, "asymmetry": 0.76, "Vzz_axis": "along c", "isotope": "191Ir", "quadrupole_coupling_size_MHz": 36.0, "highest_NQR_line_MHz": 19.6}, "Ir2": {"Vzz_1e21_V_per_m2": 5.13, "asymmetry": 0.84, "Vzz_axis": "along a", "isotope": "191Ir", "quadrupole_coupling_size_MHz": 101, "highest_NQR_line_MHz": 56.3}}}, "ground_state": {"method": "r²SCAN", "program": "dft", "energy_above_hull_meV_per_atom": 31, "magnetic_order": "ferromagnetic"}, "notes_on_the_results": {"notes": ["At Ir1, a coarser mesh of k-points changes the gradient by 10%.", "At Ir2, a coarser mesh of k-points changes the gradient by 5%.", "By Löwdin's projections in the DFT code, Ir1's d orbitals hold 8.06 electrons, and dxy + dx²−y² − (dxz + dyz)/2 − dz² is +0.11, with z along the axis of Vzz; Ir2's d orbitals hold 8.09 electrons, and dxy + dx²−y² − (dxz + dyz)/2 − dz² is +0.07, with z along the axis of Vzz. These counts move charge from anions to cations, so they compare only between sites with like neighbours, and to about 0.03 electron. A positive imbalance makes Vzz more positive, but uneven p orbitals, which aren't counted, often outweigh it.", "The gradient at Ir1 and Ir2 is less sure than the known error says.", "At Fe1, Fe2, Fe3, Fe4, Fe5, Fe6 and Fe7, a coarser mesh of k-points may change the gradient by up to a quarter, or by 0.04 × 10²¹ V/m² where it is small.", "Where the asymmetry is near 1, Vzz's sign and axis say little.", "The remaining notes are on the crystal's structure and ground state.", "The crystal lies 31 meV per atom above another structure of this formula, one built by analogy in space group P4/mmm."]}, "run_times": {"this_property": ["r²SCAN single point with electric field gradients (16 atoms, 1,008 k-points, spin-polarised): 5.2 min on 16 vCPUs (Intel Xeon).", "r²SCAN single point with electric field gradients on a coarser k-mesh as a check (16 atoms, 432 k-points, spin-polarised): 3.1 min on 16 vCPUs (Intel Xeon).", "r²SCAN single point (16 atoms, 432 k-points, spin-polarised): 2.1 min on 16 vCPUs (AMD EPYC).", "Together these used 2.8 vCPU-hours."]}}